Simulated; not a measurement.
{"formula": "Ca2Au7Al12", "space_group": "P-3", "property": "relaxed structure and formation energy", "method": {"name": "r²SCAN", "program": "our DFT code", "known_error": "On alloys and other crystals with few anions or none in our tests, it missed measured formation enthalpies by 0.05 eV per atom and volumes by 1.5% on average. Its competing phases and elements may have used any of our builds. Put on one zero, their energies agreed within 0.13 meV per atom in nine of ten, but about one magnetic run in fifty ended in another state."}, "notes": ["A learned potential took the relaxation's first steps, and DFT finished it. No distortion of lower symmetry was looked for, except any that an order of spins or orbitals brings, so the crystal may be unstable against one.", "The values with spin–orbit coupling rest on a further run, with no atom moved. All the others leave it out. In our tests on six compounds, our DFT code and VASP differed by 0.01 eV per atom on average in the coupling's effect on the formation energy.", "The hull is built from a list of measured and predicted phases of these elements, in the same method. Most of those were relaxed by a learned potential and then loosely by DFT, which in a few left the potential's cell as it was.", "In our tests the cohesive energies of 22 transition metals missed by 0.4 eV per atom on average, and a compound carries its elements' errors in proportion.", "The states at the Fermi level are averaged over about 0.1 eV.", "A label such as Au1 counts that element's sites, in the structure's order.", "The formation energy is relative to fcc Ca, fcc Au and fcc Al.", "Our list of phases has no other structure of this formula, so none was compared."], "values": {"formation_energy_eV_per_atom": -0.522, "energy_above_hull_meV_per_atom": 50, "cohesive_energy_eV_per_atom": 3.91, "band_gap_eV": 0.0, "states_at_fermi_level_per_eV_per_atom": 0.34, "unenhanced_sommerfeld_coefficient_mJ_per_K2_per_mol_of_atoms": 0.79, "density_g_per_cm3": 7.66, "volume_Å3_per_atom": 18.4, "magnetic_order": "none", "formation_energy_with_spin_orbit_eV_per_atom": -0.559, "band_gap_with_spin_orbit_eV": 0.0, "states_at_fermi_level_with_spin_orbit_per_eV_per_atom": 0.32, "dimensions_of_bonding": 3, "is_polar": false, "nearest_neighbours_Å": {"Au–Al": 2.6, "Ca–Au": 3.2}, "neighbours": {"Ca": "6 Au (3 at 3.20 and 3 at 3.21 Å) and 12 Al at 3.38 to 3.62 Å", "Au1": "6 Al at 2.62 Å", "Au2": "7 Al at 2.60 to 2.68 Å and 2 Ca at 3.20 and 3.21 Å", "Al1": "4 Au at 2.60 to 2.68 Å, 5 Al at 2.92 to 3.01 Å and 3 Ca (1 at 3.38, 1 at 3.44 and 1 at 3.60 Å)", "Al2": "4 Au at 2.60 to 2.65 Å, 7 Al at 2.92 to 3.26 Å and 1 Ca at 3.62 Å"}, "shortest_distances_of_other_pairs_Å": {"Au–Au": 3.97}, "lowest_mixture_of_other_formulas": [{"formula": "Ca4Au9Al13", "space_group": "P-6m2", "share_of_atoms": 0.55, "formation_energy_eV_per_atom": -0.639, "structure_is_by_analogy": true}, {"formula": "AuAl2", "space_group": "Fm-3m", "share_of_atoms": 0.397, "formation_energy_eV_per_atom": -0.483, "structure_is_from": "the Materials Project"}, {"formula": "CaAuAl3", "space_group": "I4mm", "share_of_atoms": 0.053, "formation_energy_eV_per_atom": -0.54, "structure_is_from": "the Materials Project"}], "energy_above_that_mixture_meV_per_atom": 50}, "structure": {"cell": {"a": 10.457, "c": 4.081}, "sites": [["Ca", "2d", "1/3", "2/3", 0.2391], ["Au", "1a", 0, 0, 0], ["Au", "6g", 0.1226, 0.4116, 0.7374], ["Al", "6g", 0.0501, 0.616, 0.7506], ["Al", "6g", 0.1147, 0.8468, 0.2347]], "relaxed_in": "r²SCAN", "before_relaxation": {"source": "a calculated one from the Alexandria database", "space_group": "P-3", "cell": {"a": 10.523, "c": 4.12}, "sites": [["Ca", "2d", "1/3", "2/3", 0.2395], ["Au", "1a", 0, 0, 0], ["Au", "6g", 0.124, 0.4125, 0.7393], ["Al", "6g", 0.0492, 0.6155, 0.7508], ["Al", "6g", 0.1143, 0.8476, 0.2402]]}}, "notes_on_the_results": {"notes": ["The relaxed crystal is itself among the listed phases, one from Alexandria.", "No lower state came from starting with parallel spins."]}, "run_times": {"relaxation_and_ground_state": ["The learned potential PET-MAD, first guess at the structure, which DFT may not use (21 atoms): 10 s on 4 vCPUs (Intel Xeon).", "Our DFT code, r²SCAN single point, 2 runs (21 atoms): 18 s (84 k-points, light settings) and 20 s (24 k-points, spin-polarised) on 4 vCPUs (AMD EPYC).", "Our DFT code, r²SCAN single point, 3 runs (21 atoms): from 12 s (84 k-points, spin-polarised, light settings) to 14 s (300 k-points) on 16 vCPUs (AMD EPYC), summing to 39 s.", "Our DFT code, r²SCAN relaxation, 2 runs (21 atoms): 16 s (96 k-points, 5 steps) and 23 s (300 k-points, 4 steps) on 16 vCPUs (AMD EPYC).", "Our DFT code, r²SCAN single point with band energies (21 atoms, 144 k-points, bands at 116 k-points): 24 s on 16 vCPUs (Intel Xeon).", "Our DFT code, r²SCAN single point with density of states (21 atoms, 81 k-points, 648-point k-mesh for the density of states): 15 s on 16 vCPUs (AMD EPYC).", "Our DFT code, r²SCAN+SOC single point with density of states (21 atoms, 81 k-points, 648-point k-mesh for the density of states): 85 s on 16 vCPUs (AMD EPYC).", "Together these used 57 vCPU-minutes."]}}